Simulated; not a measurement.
{"material": "amorphous B₂O₃ on InGaAs₂", "family": "amorphous insulators on silicon, germanium and other cubic channels", "design": {"channel": "InGaAs2", "host": "B", "guest": null, "share": 0.4, "nitrogen": 0}, "what": "one periodic stack of amorphous B₂O₃ and InGaAs₂(001), with two interfaces", "formula": "Ga24In24As40B72O120", "method": "A stack is periodic, with two abrupt interfaces on InGaAs₂(001), and has no native oxide, interlayer, hydrogen or fixed charge. Both of the channel's faces end in Ga and In. The insulator has just enough extra anions to take the electrons of the faces' cut bonds. The channel is an unstrained, ordered cell of eight atoms, and not a random alloy. The insulator was melted and quenched between the faces by the learned potential PET-MAD, with every mass set to 25 u, under restraints that keep the channel whole, its back bonds free of anions, the anions apart and the film unpolarised. Then r²SCAN relaxed it for up to about eight steps at one k-point, with the channel's inner planes held, and lined up the two sides by the potentials at their atoms. The insulator's edges are medians over 6 cells of the glass alone, which PET-MAD quenched and r²SCAN relaxed. They are from PBE0 with 1/ε∞ of exact exchange, in one snapshot of PET-MAD's zero-point and 300 K vibrations. The channel's edges are HSE06's at r²SCAN's lattice, with the valence edge raised as spin–orbit coupling raises r²SCAN's. The code is our DFT code, but for the channel's lattice and spin–orbit shift and the glass's ε∞, which are VASP's.", "check_against_measurements": {"summary": "This method failed its check, against internal photoemission from one group on 12 channels and photoemission from seven groups on silicon. Between channels, a change in the insulator's conduction edge over the channel's valence edge was 0.68 eV off (root mean square), where 0.5 was allowed and predicting no change gives 0.70. A change of insulator was 0.69 eV off for electrons, against 0.64, and 0.87 for holes, against 0.92. Without silica, both were about twice as far off as predicting no change. Against internal photoemission, the conduction edges of insulators other than silica lay 0.5 eV too low on silicon, on average, and 0.5 eV too high on germanium. Barriers for holes were 0.7 eV too high on average, and Al₂O₃'s and HfO₂'s on silicon 0.9 to 2.3 eV too high. Nine of the alloy channels weren't compared, SiGe among them. The channel's gap, which the barrier for electrons subtracts, is unchecked, as are the density, the permittivity and the bonds.", "properties": {}}, "caveats": ["The potential feels no long-range field, and it sets where the ions near the interface end up, and so the interface's dipole. Melting eight pairs again in r²SCAN moved their mean barriers by up to 0.7 eV, and the standard errors leave that out.", "A stack has a gap if r²SCAN gives it over 0.3 eV at its one k-point. The others are averaged in, and the mean is unsound if they are the majority.", "By our own rule, a cell is partly crystallised if its cations' strongest Bragg peak is over half a perfect crystal's. Glassy ones have 0.15 to 0.4 of it, and some lie between.", "The hybrid's gaps of these glasses can miss those of real films by about 2 eV either way. Silica's is 9.9 eV against a measured 8.9 (Afanas'ev and Stesmans, 2000)."], "this_stack": {"electron_barrier_ev": 4.889, "hole_barrier_ev": 4.974, "r2scan_gap_at_one_k_point_ev": 1.495}, "mean_of_all_stacks": {"electron_barrier_ev": 5.059, "hole_barrier_ev": 4.804, "percent_with_a_gap": 100.0}, "partly_crystallised": false, "strongest_bragg_peak_of_the_cations": 0.118, "mean_atom_of_the_channel_faces": {"bonds_to_insulator_anions": 2.062, "bonds_to_insulator_cations": 0.125, "bonds_along_the_face": 0.0, "share_with_under_four_bonds": 0.062}, "largest_force_left_ev_angstrom": 0.261, "quench_ps": 13.8, "structure_from_learned_potential": {"lattice_angstrom": [[11.782, 0.0, 0.0], [0.0, 11.782, 0.0], [0.0, 0.0, 36.753]], "sites_fractional": [["Ga", 0.0099, 0.0502, 0.4075], ["In", 0.2686, 0.237, 0.4023], ["Ga", 0.99, 0.4821, 0.3895], ["In", 0.2181, 0.7428, 0.4047], ["Ga", 0.5136, 0.9779, 0.3874], ["In", 0.76, 0.2923, 0.3979], ["Ga", 0.5019, 0.5455, 0.3972], ["In", 0.7609, 0.7318, 0.3992], ["As", 0.1326, 0.364, 0.3596], ["As", 0.3878, 0.1157, 0.3571], ["As", 0.1045, 0.8915, 0.3669], ["As", 0.3738, 0.6501, 0.3589], ["As", 0.5988, 0.3882, 0.3614], ["As", 0.8809, 0.1379, 0.3629], ["As", 0.6309, 0.8522, 0.3544], ["As", 0.8863, 0.6214, 0.3544], ["Ga", 0.0038, 0.2497, 0.3209], ["In", 0.2436, 0.9936, 0.3209], ["Ga", 0.0008, 0.7577, 0.3209], ["In", 0.2544, 0.5033, 0.3208], ["Ga", 0.4971, 0.2503, 0.3199], ["In", 0.7553, 0.0023, 0.3215], ["Ga", 0.499, 0.7506, 0.3174], ["In", 0.7439, 0.4965, 0.3192], ["As", 0.1151, 0.125, 0.2805], ["As", 0.385, 0.375, 0.2805], ["As", 0.1151, 0.625, 0.2805], ["As", 0.385, 0.875, 0.2805], ["As", 0.6151, 0.125, 0.2805], ["As", 0.885, 0.375, 0.2805], ["As", 0.6151, 0.625, 0.2805], ["As", 0.885, 0.875, 0.2805], ["Ga", 0.0, 0.0, 0.2404], ["In", 0.25, 0.25, 0.2404], ["Ga", 0.0, 0.5, 0.2404], ["In", 0.25, 0.75, 0.2404], ["Ga", 0.5, 0.0, 0.2404], ["In", 0.75, 0.25, 0.2404], ["Ga", 0.5, 0.5, 0.2404], ["In", 0.75, 0.75, 0.2404], ["As", 0.1151, 0.375, 0.2003], ["As", 0.385, 0.125, 0.2003], ["As", 0.1151, 0.875, 0.2003], ["As", 0.385, 0.625, 0.2003], ["As", 0.6151, 0.375, 0.2003], ["As", 0.885, 0.125, 0.2003], ["As", 0.6151, 0.875, 0.2003], ["As", 0.885, 0.625, 0.2003], ["Ga", 0.0, 0.25, 0.1603], ["In", 0.25, 0.0, 0.1603], ["Ga", 0.0, 0.75, 0.1603], ["In", 0.25, 0.5, 0.1603], ["Ga", 0.5, 0.25, 0.1603], ["In", 0.75, 0.0, 0.1603], ["Ga", 0.5, 0.75, 0.1603], ["In", 0.75, 0.5, 0.1603], ["As", 0.1151, 0.125, 0.1202], ["As", 0.385, 0.375, 0.1202], ["As", 0.1151, 0.625, 0.1202], ["As", 0.385, 0.875, 0.1202], ["As", 0.6151, 0.125, 0.1202], ["As", 0.885, 0.375, 0.1202], ["As", 0.6151, 0.625, 0.1202], ["As", 0.885, 0.875, 0.1202], ["Ga", 0.0069, 0.9992, 0.079], ["In", 0.2448, 0.2543, 0.0788], ["Ga", 0.9999, 0.497, 0.0795], ["In", 0.2494, 0.7491, 0.0807], ["Ga", 0.5061, 0.9994, 0.0815], ["In", 0.7544, 0.2446, 0.0783], ["Ga", 0.4978, 0.5004, 0.0815], ["In", 0.7538, 0.7475, 0.0811], ["As", 0.1267, 0.3955, 0.0378], ["As", 0.384, 0.1147, 0.042], ["As", 0.1238, 0.8722, 0.0384], ["As", 0.3785, 0.6184, 0.0415], ["As", 0.6113, 0.3777, 0.041], ["As", 0.8899, 0.1153, 0.0371], ["As", 0.6332, 0.8867, 0.042], ["As", 0.8853, 0.6235, 0.0404], ["Ga", 0.0266, 0.2439, 0.0073], ["In", 0.2933, 0.9579, 0.0001], ["Ga", 0.0098, 0.74, 0.9985], ["In", 0.2452, 0.5368, 0.9875], ["Ga", 0.4696, 0.2673, 0.0078], ["In", 0.7993, 0.9532, 0.994], ["Ga", 0.5071, 0.7506, 0.0146], ["In", 0.7241, 0.5278, 0.0031], ["B", 0.5672, 0.761, 0.7976], ["O", 0.3572, 0.6942, 0.7758], ["O", 0.8443, 0.8636, 0.4213], ["O", 0.136, 0.8617, 0.56], ["O", 0.5246, 0.9778, 0.9401], ["O", 0.7278, 0.1456, 0.5758], ["O", 0.4276, 0.2467, 0.7657], ["O", 0.8788, 0.0436, 0.5991], ["B", 0.6422, 0.3274, 0.8785], ["O", 0.2369, 0.0211, 0.9473], ["O", 0.9528, 0.0046, 0.4504], ["O", 0.9062, 0.8356, 0.5396], ["O", 0.4805, 0.2497, 0.9579], ["O", 0.2517, 0.2071, 0.7942], ["O", 0.9086, 0.7211, 0.6203], ["O", 0.0408, 0.5194, 0.7025], ["O", 0.3283, 0.1906, 0.5286], ["O", 0.1133, 0.6467, 0.9799], ["B", 0.8488, 0.9163, 0.5203], ["B", 0.6019, 0.6809, 0.9471], ["O", 0.2783, 0.8194, 0.8205], ["B", 0.3676, 0.2104, 0.7959], ["O", 0.9589, 0.7541, 0.7458], ["B", 0.6841, 0.393, 0.6245], ["B", 0.5323, 0.0771, 0.5061], ["O", 0.1305, 0.8049, 0.7757], ["O", 0.427, 0.8456, 0.9788], ["O", 0.6331, 0.6006, 0.491], ["O", 0.4132, 0.6307, 0.6553], ["O", 0.6202, 0.0643, 0.4116], ["O", 0.0139, 0.5611, 0.6416], ["O", 0.0821, 0.5906, 0.4127], ["O", 0.8171, 0.0746, 0.8724], ["B", 0.0999, 0.2237, 0.4619], ["O", 0.7115, 0.4278, 0.5902], ["O", 0.2068, 0.5129, 0.5608], ["B", 0.8756, 0.5808, 0.4817], ["B", 0.4986, 0.2939, 0.4508], ["O", 0.1405, 0.1469, 0.9189], ["O", 0.7956, 0.8485, 0.7681], ["B", 0.4397, 0.6188, 0.6195], ["B", 0.3244, 0.2655, 0.604], ["B", 0.6327, 0.1707, 0.5566], ["O", 0.6725, 0.7715, 0.8129], ["B", 0.5783, 0.111, 0.7295], ["O", 0.1314, 0.6831, 0.677], ["O", 0.1988, 0.695, 0.5871], ["B", 0.8869, 0.8447, 0.7448], ["O", 0.3086, 0.8264, 0.529], ["O", 0.6281, 0.1647, 0.8198], ["B", 0.6729, 0.4779, 0.686], ["O", 0.3121, 0.3586, 0.5829], ["B", 0.8666, 0.975, 0.6284], ["B", 0.675, 0.6822, 0.682], ["B", 0.2385, 0.4027, 0.5582], ["O", 0.3986, 0.5074, 0.4321], ["O", 0.2092, 0.6654, 0.4545], ["O", 0.9228, 0.997, 0.6598], ["B", 0.5306, 0.6022, 0.5094], ["B", 0.1039, 0.9782, 0.8574], ["O", 0.1821, 0.1928, 0.4859], ["B", 0.2374, 0.0895, 0.624], ["B", 0.0629, 0.7262, 0.7597], ["O", 0.3532, 0.3699, 0.9867], ["O", 0.9087, 0.8335, 0.9771], ["O", 0.3985, 0.2539, 0.4392], ["O", 0.8913, 0.9279, 0.719], ["O", 0.4244, 0.1809, 0.8262], ["O", 0.6066, 0.0701, 0.7625], ["B", 0.8088, 0.0634, 0.5703], ["O", 0.3605, 0.5812, 0.5958], ["B", 0.2334, 0.9014, 0.5456], ["O", 0.5506, 0.632, 0.608], ["B", 0.0614, 0.5917, 0.6743], ["O", 0.142, 0.1552, 0.9875], ["O", 0.9354, 0.1613, 0.8263], ["O", 0.8933, 0.6279, 0.875], ["B", 0.9943, 0.3312, 0.7678], ["O", 0.0054, 0.4428, 0.7605], ["O", 0.1959, 0.9797, 0.8816], ["O", 0.7236, 0.4569, 0.653], ["O", 0.7701, 0.7225, 0.6659], ["O", 0.0491, 0.8631, 0.6855], ["B", 0.3717, 0.2785, 0.7342], ["O", 0.6443, 0.5987, 0.9254], ["O", 0.3772, 0.8956, 0.7362], ["B", 0.3686, 0.7676, 0.8044], ["O", 0.5028, 0.0466, 0.7086], ["O", 0.5714, 0.7327, 0.6793], ["O", 0.7115, 0.6183, 0.5704], ["O", 0.6183, 0.1357, 0.5212], ["O", 0.0818, 0.2557, 0.7652], ["B", 0.3431, 0.0766, 0.5333], ["O", 0.8152, 0.0137, 0.537], ["B", 0.5951, 0.6302, 0.5735], ["B", 0.1737, 0.8452, 0.8073], ["O", 0.109, 0.1697, 0.4275], ["B", 0.8778, 0.6854, 0.8481], ["B", 0.1958, 0.2508, 0.7644], ["O", 0.608, 0.661, 0.9844], ["O", 0.022, 0.3062, 0.4694], ["O", 0.0981, 0.6169, 0.757], ["O", 0.7867, 0.1222, 0.7842], ["B", 0.4009, 0.3333, 0.9536], ["B", 0.5527, 0.3033, 0.7063], ["B", 0.0224, 0.4223, 0.4738], ["B", 0.4438, 0.4857, 0.4652], ["B", 0.1348, 0.7973, 0.673], ["O", 0.9602, 0.2978, 0.963], ["O", 0.5327, 0.0568, 0.4694], ["O", 0.2943, 0.91, 0.4676], ["O", 0.5625, 0.7823, 0.9349], ["B", 0.2341, 0.9495, 0.6438], ["O", 0.5468, 0.2971, 0.8594], ["O", 0.0078, 0.0303, 0.8687], ["O", 0.1951, 0.3421, 0.5293], ["B", 0.4715, 0.6721, 0.6846], ["O", 0.4751, 0.7926, 0.8177], ["B", 0.255, 0.5951, 0.5821], ["B", 0.2328, 0.2424, 0.5155], ["O", 0.9256, 0.4772, 0.4847], ["O", 0.5264, 0.6418, 0.5441], ["B", 0.5889, 0.5221, 0.903], ["O", 0.4763, 0.5376, 0.8962], ["B", 0.8715, 0.9208, 0.452], ["O", 0.4162, 0.8884, 0.4144], ["B", 0.5041, 0.8708, 0.9507], ["B", 0.6733, 0.1203, 0.7887], ["B", 0.0491, 0.527, 0.7395], ["B", 0.1376, 0.58, 0.446], ["O", 0.7983, 0.4366, 0.9597], ["O", 0.7942, 0.5965, 0.4538], ["O", 0.6546, 0.4345, 0.8915], ["O", 0.2345, 0.194, 0.6095], ["B", 0.7772, 0.7882, 0.7989], ["O", 0.4351, 0.5585, 0.4942], ["O", 0.8806, 0.4036, 0.4121], ["B", 0.1217, 0.7465, 0.565], ["O", 0.4457, 0.0287, 0.5261], ["O", 0.8799, 0.5359, 0.5957], ["B", 0.7693, 0.5295, 0.5857], ["B", 0.6291, 0.0266, 0.9296], ["O", 0.1059, 0.9207, 0.8258], ["O", 0.1194, 0.4827, 0.4662], ["O", 0.3775, 0.3843, 0.9214], ["B", 0.5875, 0.1156, 0.4423], ["B", 0.5301, 0.2616, 0.6079], ["B", 0.3906, 0.502, 0.9197], ["O", 0.794, 0.883, 0.6266], ["B", 0.3946, 0.8763, 0.4495], ["O", 0.2311, 0.8452, 0.6583], ["O", 0.82, 0.8986, 0.4847], ["B", 0.1673, 0.1217, 0.9547], ["O", 0.6043, 0.4042, 0.7031], ["B", 0.4397, 0.9668, 0.7228], ["B", 0.9557, 0.9295, 0.688], ["O", 0.0377, 0.6878, 0.5479], ["O", 0.4444, 0.8095, 0.4771], ["O", 0.6226, 0.6221, 0.4242], ["O", 0.2555, 0.2836, 0.7339], ["O", 0.7306, 0.2532, 0.8838], ["O", 0.5478, 0.2306, 0.5725], ["O", 0.6162, 0.2107, 0.7157], ["B", 0.5331, 0.2124, 0.8349], ["B", 0.4459, 0.6892, 0.7517], ["O", 0.4243, 0.2486, 0.6217], ["O", 0.602, 0.2331, 0.4453], ["O", 0.3276, 0.0148, 0.6326], ["O", 0.7218, 0.024, 0.9506], ["O", 0.4251, 0.6509, 0.7175], ["O", 0.5137, 0.3927, 0.4696], ["O", 0.5544, 0.7165, 0.7633], ["O", 0.3344, 0.5749, 0.9408], ["B", 0.3461, 0.844, 0.4953], ["B", 0.7265, 0.1366, 0.8839], ["B", 0.9339, 0.6064, 0.6196], ["B", 0.8794, 0.3681, 0.9606], ["B", 0.1939, 0.0441, 0.9112], ["B", 0.8708, 0.1917, 0.7972], ["O", 0.6838, 0.5823, 0.7013], ["O", 0.1454, 0.024, 0.6348], ["O", 0.2537, 0.0152, 0.5465], ["O", 0.6111, 0.3055, 0.6305], ["O", 0.6313, 0.0814, 0.8966], ["B", 0.9183, 0.09, 0.8552], ["O", 0.8702, 0.7476, 0.8184], ["B", 0.8207, 0.7757, 0.6373], ["O", 0.8917, 0.2902, 0.7789], ["B", 0.6779, 0.6033, 0.4573], ["B", 0.946, 0.7314, 0.5301], ["O", 0.8953, 0.6721, 0.5026], ["O", 0.4352, 0.3014, 0.7046]]}, "structure_after_r2scan": {"lattice_angstrom": [[11.782, 0.0, 0.0], [0.0, 11.782, 0.0], [0.0, 0.0, 36.753]], "sites_fractional": [["Ga", 0.0097, 0.0318, 0.4069], ["In", 0.2507, 0.2343, 0.4018], ["Ga", 0.9916, 0.4857, 0.3895], ["In", 0.219, 0.7383, 0.409], ["Ga", 0.5194, 0.9887, 0.3879], ["In", 0.7777, 0.2901, 0.3931], ["Ga", 0.5141, 0.5439, 0.4006], ["In", 0.7544, 0.7348, 0.3981], ["As", 0.1304, 0.366, 0.3585], ["As", 0.3878, 0.1226, 0.3586], ["As", 0.1088, 0.8824, 0.3674], ["As", 0.3793, 0.6481, 0.3629], ["As", 0.6047, 0.3854, 0.3631], ["As", 0.8895, 0.1296, 0.3613], ["As", 0.6302, 0.8586, 0.3543], ["As", 0.8848, 0.6238, 0.3551], ["Ga", 0.0053, 0.2505, 0.3199], ["In", 0.2464, 0.9953, 0.3219], ["Ga", 0.002, 0.7563, 0.3209], ["In", 0.2588, 0.5061, 0.3218], ["Ga", 0.4988, 0.2524, 0.3204], ["In", 0.7564, 0.004, 0.3202], ["Ga", 0.4973, 0.7498, 0.3185], ["In", 0.7441, 0.4967, 0.3194], ["As", 0.1151, 0.125, 0.2805], ["As", 0.385, 0.375, 0.2805], ["As", 0.1151, 0.625, 0.2805], ["As", 0.385, 0.875, 0.2805], ["As", 0.6151, 0.125, 0.2805], ["As", 0.885, 0.375, 0.2805], ["As", 0.6151, 0.625, 0.2805], ["As", 0.885, 0.875, 0.2805], ["Ga", 0.0, 0.0, 0.2404], ["In", 0.25, 0.25, 0.2404], ["Ga", 0.0, 0.5, 0.2404], ["In", 0.25, 0.75, 0.2404], ["Ga", 0.5, 0.0, 0.2404], ["In", 0.75, 0.25, 0.2404], ["Ga", 0.5, 0.5, 0.2404], ["In", 0.75, 0.75, 0.2404], ["As", 0.1151, 0.375, 0.2003], ["As", 0.385, 0.125, 0.2003], ["As", 0.1151, 0.875, 0.2003], ["As", 0.385, 0.625, 0.2003], ["As", 0.6151, 0.375, 0.2003], ["As", 0.885, 0.125, 0.2003], ["As", 0.6151, 0.875, 0.2003], ["As", 0.885, 0.625, 0.2003], ["Ga", 0.0, 0.25, 0.1603], ["In", 0.25, 0.0, 0.1603], ["Ga", 0.0, 0.75, 0.1603], ["In", 0.25, 0.5, 0.1603], ["Ga", 0.5, 0.25, 0.1603], ["In", 0.75, 0.0, 0.1603], ["Ga", 0.5, 0.75, 0.1603], ["In", 0.75, 0.5, 0.1603], ["As", 0.1151, 0.125, 0.1202], ["As", 0.385, 0.375, 0.1202], ["As", 0.1151, 0.625, 0.1202], ["As", 0.385, 0.875, 0.1202], ["As", 0.6151, 0.125, 0.1202], ["As", 0.885, 0.375, 0.1202], ["As", 0.6151, 0.625, 0.1202], ["As", 0.885, 0.875, 0.1202], ["Ga", 0.0049, 0.9998, 0.0795], ["In", 0.2442, 0.2541, 0.0791], ["Ga", 0.9979, 0.4989, 0.0798], ["In", 0.2484, 0.7498, 0.0804], ["Ga", 0.5048, 0.9987, 0.0816], ["In", 0.7536, 0.2459, 0.0789], ["Ga", 0.4969, 0.5015, 0.0817], ["In", 0.7514, 0.7494, 0.0811], ["As", 0.123, 0.3935, 0.0382], ["As", 0.3802, 0.113, 0.0424], ["As", 0.1171, 0.872, 0.0389], ["As", 0.3735, 0.6139, 0.0411], ["As", 0.611, 0.3786, 0.0419], ["As", 0.8849, 0.1138, 0.0379], ["As", 0.6281, 0.8847, 0.0413], ["As", 0.8815, 0.6237, 0.0405], ["Ga", 0.0182, 0.2439, 0.0085], ["In", 0.2863, 0.9569, 0.0013], ["Ga", 0.0008, 0.742, 0.9983], ["In", 0.2331, 0.5308, 0.9884], ["Ga", 0.4688, 0.2662, 0.0102], ["In", 0.7894, 0.957, 0.9937], ["Ga", 0.5022, 0.7463, 0.0145], ["In", 0.7185, 0.5308, 0.0034], ["B", 0.5108, 0.7668, 0.7926], ["O", 0.2995, 0.698, 0.7717], ["O", 0.8392, 0.8596, 0.4232], ["O", 0.1295, 0.8061, 0.5534], ["O", 0.5079, 0.9922, 0.9468], ["O", 0.7119, 0.0998, 0.5776], ["O", 0.4164, 0.2435, 0.7678], ["O", 0.8609, 0.992, 0.5997], ["B", 0.6183, 0.348, 0.8762], ["O", 0.2202, 0.0139, 0.9487], ["O", 0.9576, 0.9925, 0.4514], ["O", 0.8879, 0.7944, 0.5477], ["O", 0.4917, 0.2502, 0.9609], ["O", 0.2333, 0.1975, 0.7901], ["O", 0.8898, 0.6868, 0.6347], ["O", 0.0205, 0.4784, 0.7147], ["O", 0.3088, 0.1432, 0.5294], ["O", 0.1055, 0.6472, 0.9817], ["B", 0.8533, 0.8769, 0.5239], ["B", 0.6028, 0.6954, 0.9462], ["O", 0.2227, 0.8107, 0.8202], ["B", 0.3472, 0.2097, 0.7962], ["O", 0.9105, 0.7098, 0.7451], ["B", 0.6604, 0.3706, 0.625], ["B", 0.5165, 0.0509, 0.5075], ["O", 0.0583, 0.777, 0.7827], ["O", 0.4189, 0.8434, 0.9802], ["O", 0.6392, 0.5862, 0.493], ["O", 0.3828, 0.6009, 0.6523], ["O", 0.6078, 0.0804, 0.417], ["O", 0.9971, 0.5274, 0.654], ["O", 0.0816, 0.5903, 0.4147], ["O", 0.7848, 0.0891, 0.8788], ["B", 0.0922, 0.19, 0.4629], ["O", 0.7039, 0.3991, 0.592], ["O", 0.2005, 0.466, 0.5595], ["B", 0.8757, 0.5479, 0.487], ["B", 0.4303, 0.2855, 0.4618], ["O", 0.1035, 0.1222, 0.9205], ["O", 0.7462, 0.817, 0.7605], ["B", 0.4253, 0.5838, 0.6181], ["B", 0.3064, 0.2095, 0.6051], ["B", 0.6224, 0.1352, 0.5573], ["O", 0.616, 0.7763, 0.8081], ["B", 0.553, 0.0769, 0.739], ["O", 0.1085, 0.6466, 0.6926], ["O", 0.2002, 0.6497, 0.5848], ["B", 0.8434, 0.8032, 0.7402], ["O", 0.3057, 0.7827, 0.523], ["O", 0.5988, 0.1605, 0.8249], ["B", 0.6452, 0.4487, 0.6877], ["O", 0.2818, 0.3065, 0.5871], ["B", 0.8536, 0.9274, 0.6298], ["B", 0.6213, 0.6538, 0.6822], ["B", 0.2212, 0.3524, 0.5593], ["O", 0.4275, 0.4843, 0.4356], ["O", 0.2265, 0.6346, 0.4545], ["O", 0.9309, 0.9427, 0.6569], ["B", 0.5379, 0.5993, 0.5112], ["B", 0.049, 0.9365, 0.8675], ["O", 0.1517, 0.1371, 0.4899], ["B", 0.2299, 0.0251, 0.6245], ["B", 0.0044, 0.6896, 0.7662], ["O", 0.3595, 0.3703, 0.9873], ["O", 0.8981, 0.8356, 0.9776], ["O", 0.3264, 0.255, 0.4507], ["O", 0.8607, 0.8806, 0.7133], ["O", 0.3955, 0.1918, 0.8289], ["O", 0.5661, 0.039, 0.7734], ["B", 0.7937, 0.019, 0.571], ["O", 0.3594, 0.5322, 0.5927], ["B", 0.2284, 0.8501, 0.5414], ["O", 0.5371, 0.6065, 0.6101], ["B", 0.0418, 0.5544, 0.6873], ["O", 0.1345, 0.1595, 0.9872], ["O", 0.9142, 0.116, 0.8289], ["O", 0.8686, 0.7024, 0.8814], ["B", 0.9847, 0.2754, 0.766], ["O", 0.9894, 0.3897, 0.7713], ["O", 0.1462, 0.9404, 0.8892], ["O", 0.6884, 0.4414, 0.6532], ["O", 0.7251, 0.6816, 0.6695], ["O", 0.0498, 0.8374, 0.6958], ["B", 0.3735, 0.2594, 0.7332], ["O", 0.6423, 0.6223, 0.9208], ["O", 0.3105, 0.8983, 0.7311], ["B", 0.3121, 0.7682, 0.8012], ["O", 0.4778, 0.0225, 0.7156], ["O", 0.526, 0.7174, 0.6788], ["O", 0.7094, 0.5953, 0.5785], ["O", 0.6085, 0.1033, 0.5217], ["O", 0.0749, 0.218, 0.7516], ["B", 0.332, 0.0314, 0.5344], ["O", 0.8076, 0.9758, 0.5369], ["B", 0.5934, 0.6121, 0.5773], ["B", 0.1096, 0.8161, 0.8133], ["O", 0.1059, 0.1492, 0.427], ["B", 0.8374, 0.7283, 0.851], ["B", 0.1885, 0.222, 0.7562], ["O", 0.6019, 0.6598, 0.9824], ["O", 0.0267, 0.2825, 0.4697], ["O", 0.0389, 0.5808, 0.7712], ["O", 0.7513, 0.0839, 0.7922], ["B", 0.4158, 0.3366, 0.9554], ["B", 0.5653, 0.2689, 0.7132], ["B", 0.0325, 0.3979, 0.4719], ["B", 0.4354, 0.4762, 0.4723], ["B", 0.1239, 0.7573, 0.6835], ["O", 0.9436, 0.2986, 0.9655], ["O", 0.5008, 0.0483, 0.4709], ["O", 0.2878, 0.8662, 0.4617], ["O", 0.5689, 0.8033, 0.9383], ["B", 0.2258, 0.8891, 0.6467], ["O", 0.524, 0.316, 0.8567], ["O", 0.9581, 0.9978, 0.8787], ["O", 0.1764, 0.2927, 0.5307], ["B", 0.4252, 0.6572, 0.6819], ["O", 0.419, 0.798, 0.813], ["B", 0.2526, 0.5475, 0.5798], ["B", 0.21, 0.1912, 0.517], ["O", 0.9466, 0.4582, 0.4879], ["O", 0.5371, 0.638, 0.5464], ["B", 0.5778, 0.5462, 0.901], ["O", 0.4634, 0.5659, 0.8999], ["B", 0.883, 0.904, 0.4541], ["O", 0.4254, 0.8922, 0.4135], ["B", 0.4984, 0.8813, 0.9546], ["B", 0.6387, 0.0959, 0.7971], ["B", 0.0172, 0.4843, 0.7519], ["B", 0.1461, 0.5588, 0.4448], ["O", 0.7843, 0.4388, 0.9585], ["O", 0.8019, 0.5635, 0.4577], ["O", 0.6351, 0.4581, 0.886], ["O", 0.2236, 0.129, 0.61], ["B", 0.7226, 0.7815, 0.7946], ["O", 0.4394, 0.5674, 0.4958], ["O", 0.8959, 0.3933, 0.4131], ["B", 0.1137, 0.6973, 0.5652], ["O", 0.4396, 0.9934, 0.5291], ["O", 0.8692, 0.5046, 0.6062], ["B", 0.7626, 0.502, 0.5923], ["B", 0.6081, 0.0476, 0.9354], ["O", 0.0402, 0.8717, 0.8374], ["O", 0.1284, 0.4533, 0.4602], ["O", 0.4059, 0.3911, 0.9231], ["B", 0.5491, 0.1221, 0.4455], ["B", 0.514, 0.2285, 0.6075], ["B", 0.3848, 0.5073, 0.9211], ["O", 0.7697, 0.8461, 0.6337], ["B", 0.401, 0.8644, 0.447], ["O", 0.2188, 0.7896, 0.6644], ["O", 0.8589, 0.8574, 0.4876], ["B", 0.1488, 0.1141, 0.9553], ["O", 0.6393, 0.3543, 0.7087], ["B", 0.3922, 0.9563, 0.7228], ["B", 0.9478, 0.8857, 0.6885], ["O", 0.0157, 0.6418, 0.5576], ["O", 0.4544, 0.802, 0.4749], ["O", 0.6364, 0.6209, 0.4271], ["O", 0.2592, 0.2486, 0.7274], ["O", 0.7026, 0.2722, 0.8845], ["O", 0.541, 0.2018, 0.5724], ["O", 0.6085, 0.1696, 0.7265], ["B", 0.5061, 0.2209, 0.8368], ["B", 0.3875, 0.6925, 0.7472], ["O", 0.4107, 0.1956, 0.6203], ["O", 0.5298, 0.2354, 0.4494], ["O", 0.3159, 0.967, 0.6442], ["O", 0.7043, 0.0443, 0.9547], ["O", 0.3661, 0.6503, 0.7135], ["O", 0.4449, 0.3709, 0.4873], ["O", 0.496, 0.7228, 0.7583], ["O", 0.3038, 0.5623, 0.939], ["B", 0.346, 0.8072, 0.4901], ["B", 0.6963, 0.1565, 0.8882], ["B", 0.9182, 0.5737, 0.6316], ["B", 0.8637, 0.3683, 0.9608], ["B", 0.157, 0.018, 0.9151], ["B", 0.8507, 0.1414, 0.799], ["O", 0.6112, 0.551, 0.7006], ["O", 0.144, 0.9441, 0.6256], ["O", 0.2471, 0.9626, 0.5469], ["O", 0.5835, 0.2861, 0.6308], ["O", 0.6019, 0.1071, 0.9033], ["B", 0.8838, 0.0689, 0.8617], ["O", 0.8127, 0.7548, 0.8173], ["B", 0.791, 0.7389, 0.6453], ["O", 0.8873, 0.2186, 0.7745], ["B", 0.6891, 0.5895, 0.4599], ["B", 0.9245, 0.6874, 0.5394], ["O", 0.8687, 0.6267, 0.5137], ["O", 0.4499, 0.2831, 0.7067]]}, "definitions": "The barrier for holes is the channel's valence edge less the insulator's, and that for electrons is the insulator's conduction edge less the channel's. By our own rule, the glass's valence edge passes over one filled level for every 20 anions, which in oxides usually puts it 0.2 to 0.7 eV under the highest, and with nitrogen can put it further. Its conduction edge passes over up to as many empty levels that are spread over fewer than ten atoms.", "run_times": ["r²SCAN and HSE06 on the channel's crystal in our DFT code (8 atoms): 279 s on 16 vCPUs (AMD EPYC).", "melt, quench and vibrations of the glass with PET-MAD, 6 runs (130 atoms): 1,594 to 1,760 s each on 4 vCPUs (Intel Xeon).", "r²SCAN relaxation of the glass in our DFT code, 6 runs (130 atoms): 505 to 1,236 s each on 16 vCPUs (AMD EPYC, Intel Xeon).", "levels of the glass in our DFT code, once with HSE06 and twice with dielectric-dependent PBE0, 6 runs (130 atoms): 222 to 370 s each on 16 vCPUs (AMD EPYC, Intel Xeon).", "melt and quench of the insulator on the channel with PET-MAD, 10 runs (280 atoms): 721 to 2,027 s each on 16 vCPUs (AMD EPYC, Intel Xeon).", "r²SCAN relaxation of the stack in our DFT code, 10 runs (280 atoms): 276 to 573 s each on 16 vCPUs (AMD EPYC, Intel Xeon)."]}